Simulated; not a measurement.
{"formula": "Mg2CdSeS2", "space_group": "Cmc2_1", "property": "Seebeck coefficient against doping and temperature", "of": {"carriers": "holes"}, "method": {"name": "Boltzmann equation at a constant relaxation time, on r²SCAN's bands with spin–orbit coupling and without rVV10", "program": "The DFT code and BoltzTraP2 26.3.1", "known_error": "In our only tests with gaps over 1 eV in r²SCAN, on three oxides and TiCoSb, whose gaps reach 2.2 eV, it fell short of all 14 measured coefficients, typically by a third."}, "notes": ["BoltzTraP2 interpolated the bands from 115 k-points that symmetry leaves distinct, and misses further points near the edges by about 1 meV.", "Each mass is that of one parabolic band with as many holes and the same conductivity or Seebeck coefficient.", "The values without an axis are for grains of all orientations side by side.", "While one sign of carrier conducts, the coefficient depends on how the relaxation time changes with energy, and not on its length. The second set of values has scattering in proportion to the density of states, which in doped crystals missed measurements by more, nearly always falling short, and sometimes had the wrong sign.", "Doping only moves the Fermi level in the static crystal's bands, which is crude at 10²¹ per cm³. Phonon drag and polarons are left out, and whether the crystal can be so doped or so heated isn't calculated.", "The remaining notes are on the crystal's structure and ground state.", "The gap in r²SCAN+rVV10 is typically 20 to 30% too narrow, by our tests."], "caution": "Some of these results are doubtful; see the notes after them.", "structure": {"cell": {"a": 12.379, "b": 7.112, "c": 6.644}, "sites": [["Mg", "8b", 0.1739, 0.1601, 0], ["Cd", "4a", 0, 0.3201, 0.4829], ["Se", "4a", 0, 0.3205, 0.8823], ["S", "8b", 0.1735, 0.1604, 0.3684]], "relaxed_in": "r²SCAN+rVV10", "starting_structure": "a calculated one from the Alexandria database"}, "values": {"net_doping_per_cm3": [1e+18, 1e+19, 1e+20, 1e+21], "seebeck_coefficient_microvolt_per_K": {"300 K": [620, 422, 231, 83], "600 K": [728, 530, 335, 162], "900 K": [792, 594, 397, 210]}, "seebeck_coefficient_with_scattering_by_density_of_states_microvolt_per_K": {"300 K": [544, 347, 165, 13], "600 K": [648, 450, 256, 85], "900 K": [718, 519, 323, 145]}, "seebeck_coefficient_by_axis_microvolt_per_K": {"a": {"300 K": [602, 405, 215, 52], "600 K": [702, 504, 308, 138], "900 K": [786, 588, 392, 216]}, "b": {"300 K": [628, 430, 237, 83], "600 K": [719, 521, 325, 142], "900 K": [772, 574, 377, 187]}, "c": {"300 K": [626, 428, 237, 99], "600 K": [749, 551, 356, 185], "900 K": [807, 609, 412, 222]}}, "conductivity_over_relaxation_time_1e18_per_ohm_m_s": {"300 K": [0.013, 0.13, 1.2, 9.0], "600 K": [0.009, 0.09, 0.88, 7.3], "900 K": [0.007, 0.07, 0.69, 6.2]}, "conductivity_over_relaxation_time_by_axis_1e18_per_ohm_m_s": {"a": {"300 K": [0.01, 0.1, 0.97, 5.8], "600 K": [0.0062, 0.061, 0.59, 4.3], "900 K": [0.0044, 0.044, 0.43, 3.7]}, "b": {"300 K": [0.013, 0.13, 1.2, 9.8], "600 K": [0.0091, 0.091, 0.89, 7.3], "900 K": [0.0066, 0.066, 0.65, 5.7]}, "c": {"300 K": [0.015, 0.15, 1.4, 11], "600 K": [0.012, 0.12, 1.2, 10], "900 K": [0.01, 0.1, 1.0, 9.4]}}, "fermi_level_below_the_valence_band_top_eV": {"300 K": [-0.12, -0.06, 0.01, 0.11], "600 K": [-0.31, -0.19, -0.07, 0.08], "900 K": [-0.53, -0.35, -0.17, 0.03]}, "conductivity_mass_in_electron_masses": {"300 K": [2.2, 2.2, 2.3, 3.1], "600 K": [3.1, 3.1, 3.2, 3.9], "900 K": [4.0, 4.0, 4.1, 4.5]}, "seebeck_mass_in_electron_masses": {"300 K": [2.7, 2.7, 2.7, 2.9], "600 K": [3.1, 3.1, 3.1, 3.4], "900 K": [3.4, 3.4, 3.4, 3.5]}, "highest_power_factor_over_relaxation_time_1e10_W_per_m_K2_s": {"300 K": 7.7, "600 K": 19, "900 K": 28}, "doping_at_that_power_factor_per_cm3": {"300 K": 3e+20, "600 K": 1e+21, "900 K": 1e+21}, "seebeck_coefficient_at_that_power_factor_microvolt_per_K": {"300 K": 151, "600 K": 162, "900 K": 210}, "gap_of_these_bands_eV": 2.93}, "ground_state": {"method": "r²SCAN+rVV10", "program": "dft", "energy_above_hull_meV_per_atom": 59, "magnetic_order": "none"}, "notes_on_the_results": {"notes": ["The bands have a gap of 2.93 eV, against a gap of 2.99 eV without spin–orbit coupling.", "Within 0.3 eV of their top, the valence bands have maxima at Γ (one valley, shared by 2 bands), at Γ (one valley, 0.21 eV lower) and at the zone-boundary point k = (0, 0, 0.5) (one valley, 0.23 eV lower). Here k is in the reciprocal axes of the conventional cell. Valleys with a barrier of under 15 meV between them count as one.", "The highest power factor is sought among the dopings of 10¹⁷ to 10²¹ per cm³ that give the coefficient the carriers' own sign, and leave the Fermi level within 0.5 eV of the gap. At 600 and 900 K it is still rising at one of those limits."]}, "run_times": {"this_property": ["r²SCAN single point, 2 runs (12 atoms): 8 s (36 k-points) and 43 s (128 k-points) on 4 vCPUs.", "r²SCAN single point with band energies, 2 runs (12 atoms, 36 k-points): 18 s (bands at 4 k-points) and 36 s (bands at 63 k-points) on 4 vCPUs (Intel Xeon).", "r²SCAN+SOC single point with band energies, 3 runs (12 atoms, 36 k-points): from 21 s (bands at 29 k-points) to 36 s (bands at 74 k-points) on 16 vCPUs (AMD EPYC), summing to 83 s.", "BoltzTraP2, band interpolation and Boltzmann transport (12 atoms, 20 bands, 115 irreducible k-points): 7 s on 4 vCPUs (AMD EPYC).", "BoltzTraP2, band interpolation and search for valleys (12 atoms, 20 bands, 115 irreducible k-points): 3 s on 4 vCPUs (AMD EPYC).", "Together these used 30 vCPU-minutes."]}}